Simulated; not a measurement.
{"material": "Si₀.₄₃₇₅Ge₀.₅₆₂₅/Si₀.₂₅Ge₀.₇₅ on Si₀.₂₅Ge₀.₇₅(001)", "family": "junctions of silicon, germanium and tin", "design": {"substrate": "Si0.25Ge0.75", "face": "001", "first": "Si0.4375Ge0.5625", "second": "Si0.25Ge0.75"}, "junction": "Si₀.₄₃₇₅Ge₀.₅₆₂₅/Si₀.₂₅Ge₀.₇₅ on Si₀.₂₅Ge₀.₇₅(001)", "substrate": "Si0.25Ge0.75", "face": "001", "method": "VASP. Each layer is strained to the substrate's lattice and relaxed in r²SCAN+rVV10. Its band edges are HSE06's, plus the shift that spin–orbit coupling gives the valence edge in r²SCAN. A superlattice of the two, relaxed in r²SCAN, lines them up. An alloy's conduction edge is the centre of its lowest unfolded valley. Its valence edge comes from the centre of its cell's three top levels, split again by the standard three-band formula, with its parents' calculated splitting under this strain and the cell's own strength of spin–orbit coupling.", "check_against_measurements": {"summary": "Against 19 measured junctions on (001), the barrier for holes missed by 0.10 eV on average, which passed narrowly. Most were measured by only one laboratory each, 17 have pure silicon as one side, and only three differ in tin, by up to 10%. The four barriers for electrons all join silicon to alloys with at most 35% germanium, so those in germanium-rich or tin alloys are unchecked, as are junctions of germanium with its tin alloys, the (110) face and the gaps.", "properties": {"barrier for holes": {"bar": "met", "least_change_taken_as_resolved": "0.2 eV"}, "barrier for electrons": {"bar": "missed, with only four measured junctions against the six needed, though those were 0.05 eV off on average", "least_change_taken_as_resolved": "0.2 eV"}}}, "limits": "The atoms are at rest and the interfaces abrupt. Each layer is taken as coherent and uniform, whether or not it could be grown so. This method's gaps are mostly too small, by up to about 0.3 eV in cubic III–V compounds, 0.5 in cubic II–VI ones and 0.9 in ZnO, so it can close a narrow gap that is really open. Against the centre of the top levels in cells of 256 atoms, in r²SCAN without spin–orbit coupling, an alloy's valence edge was mostly within 0.04 eV, but up to 0.12 too low in alloys of very unlike anions, whose highest, partly localised level lay up to 0.18 above it. The small cell also mixes the valleys, so the conduction edge can lie 0.3 eV above the cell's lowest level, and is then uncertain by about 0.1.", "definition": "A barrier is the step in energy that a carrier meets in passing from the first layer into the second, as the mean of the superlattice's two interfaces. For electrons it is the second layer's conduction edge less the first's, and for holes the first layer's valence edge less the second's.", "barriers_eV": {"HSE06": {"electrons": 0.194, "holes": -0.084}, "HSE06 with spin–orbit coupling": {"electrons": 0.194, "holes": -0.124}}, "alignment_as_calculated": "of type II, with electrons in the first layer and holes in the second, whose edges lie 0.73 eV apart, though its smaller barrier is near enough to zero for the method's error to change the type", "first_layer": {"material": "Si0.4375Ge0.5625", "cell": "one special quasirandom structure of 32 atoms", "unstrained_a_by_Vegards_law_A": 5.555, "mean_strain_in_plane_percent": 0.74, "strain_along_growth_axis_percent": -0.79, "mean_tensile_stress_in_plane_GPa": 1.4, "mean_bond_lengths_A": {"Ge–Ge": 2.447, "Si–Ge": 2.406, "Si–Si": 2.367}, "band_gap_eV": {"HSE06": 0.894, "HSE06 with spin–orbit coupling": 0.855}, "HSE06_valleys_above_conduction_edge_eV": {"Δ": [0.17, 0.16, 0.0], "X": [0.29, 0.29, 0.13], "L": [0.39, 0.41, 0.41, 0.39], "Γ": [1.25]}, "splitting_of_top_two_valence_bands_from_its_parents_under_this_strain_eV": 0.073, "small_cells_own_highest_level_above_the_valence_edge_eV": -0.004, "structure_before_relaxing": {"cell_A": [[7.914, 0.0, 0.0], [0.0, 7.914, 0.0], [0.0, 0.0, 11.033]], "symbols": ["Si", "Ge", "Ge", "Si", "Si", "Si", "Ge", "Si", "Ge", "Ge", "Si", "Si", "Ge", "Ge", "Si", "Ge", "Ge", "Si", "Ge", "Si", "Ge", "Si", "Ge", "Ge", "Ge", "Ge", "Si", "Ge", "Ge", "Si", "Si", "Ge"], "positions_A": [[0.0, 0.0, 0.69], [1.978, 0.0, 2.069], [1.978, 1.978, 3.448], [0.0, 1.978, 4.827], [0.0, 0.0, 6.206], [1.978, 0.0, 7.586], [1.978, 1.978, 8.965], [0.0, 1.978, 10.344], [0.0, 3.957, 0.69], [1.978, 3.957, 2.069], [1.978, 5.935, 3.448], [0.0, 5.935, 4.827], [0.0, 3.957, 6.206], [1.978, 3.957, 7.586], [1.978, 5.935, 8.965], [0.0, 5.935, 10.344], [3.957, 0.0, 0.69], [5.935, 0.0, 2.069], [5.935, 1.978, 3.448], [3.957, 1.978, 4.827], [3.957, 0.0, 6.206], [5.935, 0.0, 7.586], [5.935, 1.978, 8.965], [3.957, 1.978, 10.344], [3.957, 3.957, 0.69], [5.935, 3.957, 2.069], [5.935, 5.935, 3.448], [3.957, 5.935, 4.827], [3.957, 3.957, 6.206], [5.935, 3.957, 7.586], [5.935, 5.935, 8.965], [3.957, 5.935, 10.344]]}, "structure_after_relaxing": {"cell_A": [[7.914, 0.0, 0.0], [0.0, 7.914, 0.0], [0.0, 0.0, 11.022]], "symbols": ["Si", "Ge", "Ge", "Si", "Si", "Si", "Ge", "Si", "Ge", "Ge", "Si", "Si", "Ge", "Ge", "Si", "Ge", "Ge", "Si", "Ge", "Si", "Ge", "Si", "Ge", "Ge", "Ge", "Ge", "Si", "Ge", "Ge", "Si", "Si", "Ge"], "positions_A": [[-0.029, 0.013, 0.689], [1.944, -0.023, 2.072], [1.971, 1.969, 3.502], [-0.008, 1.947, 4.866], [-0.001, -0.014, 6.2], [1.946, -0.022, 7.561], [1.94, 1.939, 8.959], [-0.009, 1.945, 10.356], [-0.0, 3.941, 0.661], [1.965, 3.98, 2.101], [1.942, 5.945, 3.469], [-0.007, 5.969, 4.811], [-0.031, 3.972, 6.171], [1.965, 3.979, 7.589], [1.968, 5.973, 8.928], [-0.009, 5.97, 10.3], [3.988, -0.017, 0.717], [5.97, -0.022, 2.071], [5.944, 1.94, 3.472], [3.966, 1.965, 4.841], [3.957, 0.015, 6.229], [5.967, -0.023, 7.56], [5.975, 1.97, 8.929], [3.966, 1.966, 10.329], [3.957, 3.975, 0.688], [5.949, 3.98, 2.099], [5.974, 5.973, 3.442], [3.965, 5.949, 4.783], [3.987, 3.942, 6.2], [5.949, 3.978, 7.586], [5.945, 5.943, 8.9], [3.964, 5.95, 10.268]]}}, "second_layer": {"material": "Si0.25Ge0.75", "cell": "one special quasirandom structure of 32 atoms", "unstrained_a_by_Vegards_law_A": 5.596, "mean_strain_in_plane_percent": 0.0, "strain_along_growth_axis_percent": -0.19, "mean_tensile_stress_in_plane_GPa": 0.2, "mean_bond_lengths_A": {"Ge–Ge": 2.441, "Si–Ge": 2.403, "Si–Si": 2.367}, "band_gap_eV": {"HSE06": 1.003, "HSE06 with spin–orbit coupling": 0.925}, "HSE06_valleys_above_conduction_edge_eV": {"Δ": [0.05, 0.04, 0.0], "X": [0.18, 0.15, 0.09], "L": [0.11, 0.12, 0.1, 0.13], "Γ": [0.69]}, "splitting_of_top_two_valence_bands_from_its_parents_under_this_strain_eV": 0.0, "small_cells_own_highest_level_above_the_valence_edge_eV": 0.003, "structure_before_relaxing": {"cell_A": [[7.914, 0.0, 0.0], [0.0, 7.914, 0.0], [0.0, 0.0, 11.192]], "symbols": ["Ge", "Ge", "Ge", "Ge", "Si", "Ge", "Ge", "Ge", "Ge", "Ge", "Ge", "Ge", "Si", "Si", "Ge", "Ge", "Ge", "Ge", "Ge", "Si", "Ge", "Ge", "Ge", "Ge", "Ge", "Ge", "Si", "Ge", "Si", "Ge", "Si", "Si"], "positions_A": [[0.0, 0.0, 0.7], [1.978, 0.0, 2.098], [1.978, 1.978, 3.498], [0.0, 1.978, 4.896], [0.0, 0.0, 6.296], [1.978, 0.0, 7.694], [1.978, 1.978, 9.094], [0.0, 1.978, 10.492], [0.0, 3.957, 0.7], [1.978, 3.957, 2.098], [1.978, 5.935, 3.498], [0.0, 5.935, 4.896], [0.0, 3.957, 6.296], [1.978, 3.957, 7.694], [1.978, 5.935, 9.094], [0.0, 5.935, 10.492], [3.957, 0.0, 0.7], [5.935, 0.0, 2.098], [5.935, 1.978, 3.498], [3.957, 1.978, 4.896], [3.957, 0.0, 6.296], [5.935, 0.0, 7.694], [5.935, 1.978, 9.094], [3.957, 1.978, 10.492], [3.957, 3.957, 0.7], [5.935, 3.957, 2.098], [5.935, 5.935, 3.498], [3.957, 5.935, 4.896], [3.957, 3.957, 6.296], [5.935, 3.957, 7.694], [5.935, 5.935, 9.094], [3.957, 5.935, 10.492]]}, "structure_after_relaxing": {"cell_A": [[7.914, 0.0, 0.0], [0.0, 7.914, 0.0], [0.0, 0.0, 11.171]], "symbols": ["Ge", "Ge", "Ge", "Ge", "Si", "Ge", "Ge", "Ge", "Ge", "Ge", "Ge", "Ge", "Si", "Si", "Ge", "Ge", "Ge", "Ge", "Ge", "Si", "Ge", "Ge", "Ge", "Ge", "Ge", "Ge", "Si", "Ge", "Si", "Ge", "Si", "Si"], "positions_A": [[-0.004, -0.005, 0.7], [1.989, -0.004, 2.1], [2.006, 1.983, 3.525], [-0.0, 1.983, 4.945], [-0.008, -0.012, 6.29], [1.959, -0.006, 7.651], [1.974, 2.008, 9.035], [-0.0, 1.987, 10.468], [-0.008, 3.963, 0.706], [1.984, 3.962, 2.094], [1.974, 5.932, 3.51], [-0.024, 5.93, 4.917], [0.017, 3.968, 6.311], [1.984, 3.962, 7.631], [2.005, 5.904, 9.051], [-0.023, 5.928, 10.438], [3.963, -0.035, 0.668], [5.927, -0.027, 2.13], [5.909, 1.987, 3.533], [3.957, 2.009, 4.921], [3.965, 0.02, 6.262], [5.955, -0.028, 7.68], [5.94, 1.983, 9.057], [3.958, 1.982, 10.46], [3.967, 3.992, 0.674], [5.931, 3.985, 2.125], [5.938, 5.928, 3.517], [3.979, 5.905, 4.894], [3.938, 3.94, 6.284], [5.928, 3.983, 7.657], [5.91, 5.93, 9.072], [3.979, 5.932, 10.431]]}}, "superlattice_before_relaxing": {"cell_A": [[7.914, 0.0, 0.0], [0.0, 7.914, 0.0], [0.0, 0.0, 33.29]], "symbols": ["Si", "Ge", "Ge", "Si", "Si", "Si", "Ge", "Si", "Ge", "Ge", "Si", "Si", "Ge", "Ge", "Si", "Ge", "Ge", "Si", "Ge", "Si", "Ge", "Si", "Ge", "Ge", "Ge", "Ge", "Si", "Ge", "Ge", "Si", "Si", "Ge", "Si", "Ge", "Ge", "Si", "Ge", "Ge", "Si", "Si", "Ge", "Si", "Ge", "Si", "Ge", "Ge", "Si", "Ge", "Ge", "Ge", "Ge", "Ge", "Si", "Ge", "Ge", "Ge", "Ge", "Ge", "Ge", "Ge", "Si", "Si", "Ge", "Ge", "Ge", "Ge", "Ge", "Si", "Ge", "Ge", "Ge", "Ge", "Ge", "Ge", "Si", "Ge", "Si", "Ge", "Si", "Si", "Ge", "Ge", "Ge", "Ge", "Ge", "Ge", "Ge", "Ge", "Ge", "Ge", "Ge", "Si", "Ge", "Ge", "Si", "Ge"], "positions_A": [[7.885, 0.013, 0.689], [1.944, 7.891, 2.072], [1.971, 1.969, 3.502], [7.906, 1.947, 4.866], [7.913, 7.9, 6.2], [1.946, 7.892, 7.561], [1.94, 1.939, 8.959], [7.905, 1.945, 10.356], [7.914, 3.941, 0.661], [1.965, 3.98, 2.101], [1.942, 5.945, 3.469], [7.907, 5.969, 4.811], [7.883, 3.972, 6.171], [1.965, 3.979, 7.589], [1.968, 5.973, 8.928], [7.905, 5.97, 10.3], [3.988, 7.897, 0.717], [5.97, 7.892, 2.071], [5.944, 1.94, 3.472], [3.966, 1.965, 4.841], [3.957, 0.015, 6.229], [5.967, 7.891, 7.56], [5.975, 1.97, 8.929], [3.966, 1.966, 10.329], [3.957, 3.975, 0.688], [5.949, 3.98, 2.099], [5.974, 5.973, 3.442], [3.965, 5.949, 4.783], [3.987, 3.942, 6.2], [5.949, 3.978, 7.586], [5.945, 5.943, 8.9], [3.964, 5.95, 10.268], [7.885, 0.013, 11.711], [1.944, 7.891, 13.094], [1.971, 1.969, 14.524], [7.906, 1.947, 15.888], [7.914, 3.941, 11.683], [1.965, 3.98, 13.123], [1.942, 5.945, 14.491], [7.907, 5.969, 15.833], [3.988, 7.897, 11.739], [5.97, 7.892, 13.093], [5.944, 1.94, 14.494], [3.966, 1.965, 15.863], [3.957, 3.975, 11.71], [5.949, 3.98, 13.121], [5.974, 5.973, 14.464], [3.965, 5.949, 15.805], [7.91, 7.909, 17.233], [1.989, 7.91, 18.633], [2.006, 1.983, 20.058], [7.913, 1.983, 21.478], [7.906, 7.902, 22.822], [1.959, 7.908, 24.184], [1.974, 2.008, 25.568], [7.914, 1.987, 27.001], [7.906, 3.963, 17.239], [1.984, 3.962, 18.627], [1.974, 5.932, 20.043], [7.89, 5.93, 21.45], [0.017, 3.968, 22.844], [1.984, 3.962, 24.164], [2.005, 5.904, 25.584], [7.891, 5.928, 26.971], [3.963, 7.879, 17.201], [5.927, 7.887, 18.663], [5.909, 1.987, 20.066], [3.957, 2.009, 21.454], [3.965, 0.02, 22.795], [5.955, 7.886, 24.213], [5.94, 1.983, 25.59], [3.958, 1.982, 26.992], [3.967, 3.992, 17.207], [5.931, 3.985, 18.658], [5.938, 5.928, 20.05], [3.979, 5.905, 21.427], [3.938, 3.94, 22.817], [5.928, 3.983, 24.19], [5.91, 5.93, 25.605], [3.979, 5.932, 26.964], [7.91, 7.909, 28.404], [1.989, 7.91, 29.804], [2.006, 1.983, 31.23], [7.913, 1.983, 32.649], [7.906, 3.963, 28.41], [1.984, 3.962, 29.798], [1.974, 5.932, 31.214], [7.89, 5.93, 32.621], [3.963, 7.879, 28.372], [5.927, 7.887, 29.835], [5.909, 1.987, 31.237], [3.957, 2.009, 32.625], [3.967, 3.992, 28.378], [5.931, 3.985, 29.829], [5.938, 5.928, 31.221], [3.979, 5.905, 32.599]]}, "superlattice_after_relaxing": {"cell_A": [[7.914, 0.0, 0.0], [0.0, 7.914, 0.0], [0.0, 0.0, 33.29]], "symbols": ["Si", "Ge", "Ge", "Si", "Si", "Si", "Ge", "Si", "Ge", "Ge", "Si", "Si", "Ge", "Ge", "Si", "Ge", "Ge", "Si", "Ge", "Si", "Ge", "Si", "Ge", "Ge", "Ge", "Ge", "Si", "Ge", "Ge", "Si", "Si", "Ge", "Si", "Ge", "Ge", "Si", "Ge", "Ge", "Si", "Si", "Ge", "Si", "Ge", "Si", "Ge", "Ge", "Si", "Ge", "Ge", "Ge", "Ge", "Ge", "Si", "Ge", "Ge", "Ge", "Ge", "Ge", "Ge", "Ge", "Si", "Si", "Ge", "Ge", "Ge", "Ge", "Ge", "Si", "Ge", "Ge", "Ge", "Ge", "Ge", "Ge", "Si", "Ge", "Si", "Ge", "Si", "Si", "Ge", "Ge", "Ge", "Ge", "Ge", "Ge", "Ge", "Ge", "Ge", "Ge", "Ge", "Si", "Ge", "Ge", "Si", "Ge"], "positions_A": [[7.886, -0.003, 0.722], [1.951, 7.891, 2.088], [1.97, 1.968, 3.519], [7.909, 1.945, 4.885], [7.914, 7.896, 6.209], [1.944, 7.89, 7.569], [1.939, 1.937, 8.964], [7.905, 1.943, 10.359], [7.908, 3.957, 0.701], [1.971, 3.978, 2.119], [1.952, 5.945, 3.483], [7.907, 5.971, 4.814], [7.883, 3.975, 6.178], [1.965, 3.98, 7.597], [1.968, 5.973, 8.933], [7.906, 5.97, 10.302], [3.987, 7.929, 0.714], [5.962, 7.9, 2.087], [5.946, 1.936, 3.5], [3.964, 1.964, 4.859], [3.956, 0.015, 6.244], [5.969, 7.89, 7.567], [5.976, 1.969, 8.933], [3.966, 1.963, 10.332], [3.963, 3.938, 0.703], [5.943, 3.971, 2.129], [5.965, 5.976, 3.453], [3.966, 5.951, 4.803], [3.988, 3.942, 6.213], [5.95, 3.978, 7.592], [5.946, 5.943, 8.904], [3.964, 5.952, 10.268], [7.883, 0.013, 11.713], [1.942, 7.891, 13.094], [1.976, 1.971, 14.521], [7.901, 1.972, 15.866], [7.915, 3.94, 11.683], [1.969, 3.981, 13.12], [1.941, 5.944, 14.489], [7.91, 5.945, 15.832], [3.989, 7.895, 11.744], [5.972, 7.889, 13.099], [5.94, 1.948, 14.484], [3.971, 1.968, 15.861], [3.956, 3.977, 11.704], [5.945, 3.984, 13.111], [5.975, 5.966, 14.467], [3.963, 5.95, 15.802], [7.905, 7.912, 17.228], [1.978, 7.924, 18.643], [1.994, 1.99, 20.068], [7.912, 1.987, 21.491], [7.905, 7.899, 22.82], [1.959, 7.907, 24.178], [1.974, 2.012, 25.557], [7.916, 1.991, 26.992], [7.902, 3.962, 17.199], [1.973, 3.951, 18.614], [1.972, 5.928, 20.027], [7.891, 5.928, 21.443], [0.017, 3.973, 22.844], [1.985, 3.963, 24.156], [2.006, 5.901, 25.576], [7.891, 5.923, 26.963], [3.966, 7.931, 17.24], [5.936, 7.893, 18.679], [5.919, 1.994, 20.071], [3.958, 2.013, 21.448], [3.964, 0.02, 22.785], [5.953, 7.884, 24.209], [5.94, 1.986, 25.582], [3.956, 1.986, 26.982], [3.97, 3.945, 17.211], [5.941, 3.983, 18.649], [5.939, 5.924, 20.045], [3.977, 5.902, 21.416], [3.938, 3.941, 22.81], [5.926, 3.986, 24.184], [5.909, 5.927, 25.6], [3.978, 5.926, 26.953], [7.912, 7.909, 28.385], [1.993, 7.907, 29.781], [2.013, 1.966, 31.219], [7.911, 1.943, 32.613], [7.907, 3.962, 28.412], [1.987, 3.963, 29.807], [1.975, 5.947, 31.213], [7.879, 5.968, 32.602], [3.961, 7.877, 28.347], [5.923, 7.886, 29.802], [5.901, 1.969, 31.219], [3.96, 1.972, 32.621], [3.965, 3.993, 28.376], [5.928, 3.983, 29.829], [5.937, 5.943, 31.199], [3.989, 5.939, 32.586]]}, "run_times": ["r²SCAN+rVV10 relaxation of a strained layer in VASP, 2 runs (32 atoms): 1,179 to 1,491 s each on 16 vCPUs (AMD EPYC).", "r²SCAN and HSE06 levels of a strained layer in VASP, 2 runs (32 atoms): 2,235 to 3,359 s each on 16 vCPUs (AMD EPYC).", "r²SCAN levels of a strained layer, without and with spin–orbit coupling, in VASP, 2 runs (32 atoms): 558 to 682 s each on 16 vCPUs (Intel Xeon).", "r²SCAN relaxation of the superlattice in VASP (96 atoms): 924 s on 60 vCPUs (AMD EPYC)."]}